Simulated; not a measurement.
{"formula": "TiNiPtIn", "space_group": "F-43m", "property": "Bader charges", "method": {"name": "r²SCAN, with Bader's analysis of the density", "program": "our DFT code", "known_error": "In our tests on over 100 crystals, our DFT code's and VASP's mean charges of an element differed by 0.01 e in the median, and by about 0.3 e at most, in perchlorates, where our DFT code's match a calculation with all the electrons."}, "notes": ["A Bader charge is not an oxidation state: in a salt it's usually smaller, and in an alloy it also counts how the atoms share the space.", "Our own script averages the atoms' charges, and gives any maximum of the density on a bond between two like atoms of a non-metal or metalloid to those atoms.", "Electrons between the atoms, as in an electride, count as an atom's unless the density has a maximum there.", "The values leave out spin–orbit coupling."], "values": {"mean_charges_e": {"Ti": 1.51, "Ni": -0.45, "Pt": -1.54, "In": 0.49}, "mean_basin_volumes_Å3": {"Ti": 10.0, "Ni": 14.3, "Pt": 22.0, "In": 15.4}}, "structure": {"cell": {"a": 6.272}, "sites": [["Ti", "4a", 0, 0, 0], ["Ni", "4c", 0.25, 0.25, 0.25], ["Pt", "4d", 0.75, 0.75, 0.75], ["In", "4b", 0.5, 0.5, 0.5]], "relaxed_in": "r²SCAN", "starting_structure": "a calculated one from the Open Quantum Materials Database"}, "ground_state": {"method": "r²SCAN", "program": "our DFT code", "energy_above_hull_meV_per_atom": 103, "magnetic_order": "none"}, "run_times": {"this_property": ["Our DFT code, r²SCAN single point with Bader charges (4 atoms, 15×15×15 k-mesh): 30 s on 4 vCPUs (Intel Xeon)."]}}